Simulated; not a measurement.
{"formula": "Mn4CrS8", "space_group": "R-3m", "property": "magnetic moments under pressure", "method": {"name": "r²SCAN, from cells of slightly less and more volume with the shape and atoms relaxed, at 0 K", "program": "dft", "known_error": "In our tests of r²SCAN on three strongly magnetic metals, the net moment's fall with pressure was within 12% of the measured one in two of them, but three times too small in YFe₂, and in 29 crystals whose d ln m/d ln V was 1 or more, another meta-GGA found no magnetic order in half, and typically differed by a factor of two in the rest."}, "notes": ["r²SCAN can give V, Cr or Mn moments that are too large, or that the real metal lacks, and may then make it far too soft. In one test, on ten metals in which a third or more of the atoms were of those elements and had at least 1 μB, three bulk moduli were 24 to 43% below the measured ones, and the rest within 18%.", "The remaining notes are on the crystal's structure and ground state.", "Without a U, r²SCAN can turn an insulating sulfide or selenide with moments into a metal, as r²SCAN did GaV₄S₈ in our tests, though most such metals had no gap in HSE06 either.", "r²SCAN can give a metal moments that are too large, or that the real one lacks, and can choose the wrong order."], "caution": "The crystal's structure or ground state is in some doubt; see the notes after the results.", "structure": {"cell": {"a": 6.934, "c": 17.213}, "sites": [["Mn", "3a", 0, 0, 0], ["Mn", "9e", 0.5, 0, 0], ["Cr", "3b", 0, 0, 0.5], ["S", "6c", 0, 0, 0.2587], ["S", "18h", 0.1595, 0.8405, 0.5865]], "relaxed_in": "r²SCAN", "starting_structure": "a calculated one from the Alexandria database"}, "values": {"log_moment_slope_with_log_volume": 0.5, "hydrostatic_bulk_modulus_GPa": 58.5}, "ground_state": {"method": "r²SCAN", "program": "dft", "energy_above_hull_meV_per_atom": 48, "magnetic_order": "ferromagnetic"}, "notes_on_the_results": {"notes": ["With 2% less and more volume (steps of 0.02 in ln V), and the shape and atoms relaxed, in the same magnetic order, the pressure changes by +1.20 and −1.14 GPa, which is a bulk modulus of 58.5 GPa. Each 1% of volume changes a by 0.27% and c by 0.45%.", "The integral of the spin density's size, which is 1.51 μB per atom, changes by −1.08% when squeezed and by +0.92% when stretched, so d ln m/d ln V is 0.50. The net moment changes by −0.072 and +0.012 μB per formula unit.", "The remaining notes are on the crystal's structure and ground state.", "The Mn ions lie on a symmetry axis and, by a rough count from the net moment, may have their d level partly filled, and no run started from a Jahn–Teller distortion that alternates from ion to ion. So r²SCAN could have missed a gap that needs such a distortion, or an order of the orbitals or charges."]}, "run_times": {"this_property": ["r²SCAN relaxation in a fixed cell, 5 runs (13 atoms, 7×7×7 k-mesh, spin-polarised): from 14 s (1 step) to 23 s (4 steps) on 16 vCPUs (AMD EPYC), summing to 99 s."]}}